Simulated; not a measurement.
{"formula": "VRh5Ga4", "space_group": "Cmmm", "property": "orbital make-up of the electronic states", "method": {"name": "r²SCAN, with Löwdin's projections of the states", "program": "our DFT code", "known_error": "In our tests on 61 crystals, our DFT code and VASP agreed within 0.05 eV on a centre and 1 point on a share nine times in ten, but another choice of orbitals often changes a share by 10 to 60% of itself, and typically moves a centre by 0.1 eV, or by 0.3 for an early metal's d and 0.7 for a metal's p."}, "notes": ["Our DFT code projects the states on free atoms' orbitals, made orthogonal by Löwdin's method, and our own script averages over energy, so counts and shares are approximate.", "A shell's centre is the mean energy of the middle 80% of its filled states, over all its element's atoms, and its marks are the means around their 10% and 90% points. Its count includes its share of the bonds, so a formally empty shell has one too.", "Energies are from the Fermi level, and states are counted down to −12 eV, or −17 for V 3d, Ga 4s and Ga 4p. A shell may have gaps between its marks, so its centre is a mean and needn't be a level. Weight in a distant band can pull a mark far out, and the centre too.", "Densities of states are of both spins, and are converged to about 5%, except beside narrow peaks and in dips. Those at the Fermi level are averaged over about 0.1 eV, so beside a steep edge they take in its tail.", "The rest of the states lies in shells that aren't named, such as most elements' outer s, or in no orbital, as between the atoms. Most metals' empty p shells aren't projected on, so their neighbours' counts and shares take in part of that weight.", "The remaining notes are on the crystal's structure and ground state.", "r²SCAN can give a metal moments that are too large, or that the real one lacks, and can choose the wrong order."], "values": {"filled_shells": {"V 3d": {"electrons_per_atom": 3.7, "centre_eV": -2.16, "lower_mark_eV": -4.5, "upper_mark_eV": -0.3}, "Rh 4d": {"electrons_per_atom": 8.4, "centre_eV": -3.15, "lower_mark_eV": -5.5, "upper_mark_eV": -1.4}, "Ga 4s": {"electrons_per_atom": 1.0, "centre_eV": -8.2, "lower_mark_eV": -10.4, "upper_mark_eV": -4.5}, "Ga 4p": {"electrons_per_atom": 2.1, "centre_eV": -4.79, "lower_mark_eV": -8.8, "upper_mark_eV": -1.6}}, "states_at_the_fermi_level_per_eV_per_atom": 0.42, "mean_states_per_eV_per_atom_in_ranges_from_the_fermi_level": {"−1.5 to 0 eV": 0.43, "−0.3 to 0 eV": 0.41, "0 to 0.3 eV": 0.5, "0 to 1.5 eV": 0.64}, "shares_at_the_fermi_level_percent": {"Rh 4d": 48, "V 3d": 33, "Ga 4p": 11, "Ga 4s": 4, "the rest": 4}, "states_at_the_fermi_level_per_eV_per_atom_of_its_element": {"V 3d": 1.37, "Rh 4d": 0.4, "Ga 4s": 0.045, "Ga 4p": 0.11}}, "structure": {"cell": {"a": 11.708, "b": 31.73, "c": 2.925}, "sites": [["V", "4g", 0.1163, 0, 0], ["V", "4g", 0.3813, 0, 0], ["Rh", "4f", 0.25, 0.25, 0.5], ["Rh", "4j", 0, 0.0563, 0.5], ["Rh", "4j", 0, 0.153, 0.5], ["Rh", "4j", 0, 0.2501, 0.5], ["Rh", "4j", 0, 0.3475, 0.5], ["Rh", "4j", 0, 0.4453, 0.5], ["Rh", "8q", 0.2492, 0.4483, 0.5], ["Rh", "8q", 0.2499, 0.3472, 0.5], ["Ga", "8p", 0.1249, 0.201, 0], ["Ga", "8p", 0.1247, 0.2991, 0], ["Ga", "8p", 0.1272, 0.398, 0], ["Ga", "8p", 0.128, 0.1022, 0]], "relaxed_in": "r²SCAN", "starting_structure": "a calculated one from the Alexandria database"}, "ground_state": {"method": "r²SCAN", "program": "our DFT code", "energy_above_hull_meV_per_atom": 23, "magnetic_order": "ferrimagnetic", "kind_of_order_is_decided_in_this_method": false}, "notes_on_the_results": {"notes": ["Within 1.5 eV of the Fermi level the density of states, per eV and atom and averaged over about 0.1 eV, is highest (0.83) at the lower end of that range. Within 1.5 eV of the Fermi level it is lowest (0.33) at −0.45 eV.", "The remaining notes are on the crystal's structure and ground state.", "The crystal's structure is within 0.1 Å of space group Pmmm.", "The crystal's relaxation began in space group P4/mmm with 10 atoms in the primitive cell, and didn't keep that symmetry."]}, "run_times": {"this_property": ["Our DFT code, r²SCAN single point with density of states (40 atoms, 192 k-points, 792-point k-mesh for the density of states, spin-polarised): 16 min on 16 vCPUs (AMD EPYC)."]}}